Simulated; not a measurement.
{"formula": "Ba3Rh2RuO9", "space_group": "R3m", "property": "surface energy and work function", "of": {"face": "(0 0 0 1)", "terminations": ["half a plane of Rh, with Ba at 1.00 Å beneath it as cut", "half a plane of Rh, with 3 O at 1.24 Å beneath it as cut"]}, "method": {"name": "r²SCAN on a slab", "program": "dft", "known_error": "In our r²SCAN tests on four faces of Fe and Ni, work functions were 0.25 to 1.0 eV too low, and Fe's mean surface energy matched measurement; other magnets' are untested."}, "notes": ["The slab was started in the crystal's magnetic order, and no other was tried at the face.", "The surface stress is rough: in our test on one face of a metal, it went from 0.8 to 1.9 N/m with the mesh and the thickness.", "The moments are sizes, for each element's outermost atoms, however deep those lie. Each is within a sphere whose radius is about 0.4 of its atom's shortest bond, so a change in that bond at the face changes the value by that alone.", "The cut leaves half of one plane on each side, and a face that ends in a whole plane can have very different values.", "The cut breaks 20.9 Ba–O (2.86 to 3.02 Å), 10.4 Rh–O (2.00 to 2.03 Å) and 1.7 Rh–Rh (2.52 Å) bonds per nm², for the two new faces together.", "The slab's two sides differ, so its energy and stress are their means, and any pair of numbers is in the order of the terminations.", "The slab is bare and stoichiometric. A learned potential (PET-OMat) chose its cut and starting positions, from which r²SCAN relaxed it, with its middle held. A reconstruction may have been missed, and no other thickness was tried.", "The remaining notes are on the crystal's structure and ground state.", "r²SCAN can choose the wrong magnetic order, or give one to a crystal that really has none."], "caution": "The crystal's structure or ground state is in some doubt; see the notes after the results.", "values": {"mean_surface_energy_J_per_m2": 1.41, "work_function_eV": [4.44, 3.68], "mean_tensile_surface_stress_averaged_over_directions_N_per_m": -0.5, "outer_atoms_move_out_from_slab_middle_A": [{"Rh": -0.84}, {"Rh": 0.22}], "moment_within_spheres_of_topmost_atoms_μB": [{"Ru": 1.01}, {"Ru": 1.38}], "their_moment_within_spheres_in_the_crystal_μB": [{"Ru": 1.28}, {"Ru": 1.28}]}, "structure": {"cell": {"a": 5.762, "c": 21.682}, "sites": [["Ba", "3a", 0, 0, 0], ["Ba", "3a", 0, 0, 0.2146], ["Ba", "3a", 0, 0, 0.4362], ["Rh", "3a", 0, 0, 0.7189], ["Rh", "3a", 0, 0, 0.835], ["Ru", "3a", 0, 0, 0.6018], ["O", "9b", 0.1567, 0.8433, 0.7776], ["O", "9b", 0.1636, 0.8364, 0.5535], ["O", "9b", 0.1779, 0.8221, 0.3258]], "relaxed_in": "r²SCAN", "starting_structure": "a guess, made by putting other elements into another crystal's structure, and relaxing or resizing it with learned potentials", "slab": {"atoms": 60, "thickness_A": 14.5, "surface_cell": {"a": 5.76, "b": 9.98, "gamma": 90.0}}}, "ground_state": {"method": "r²SCAN", "program": "dft", "energy_above_hull_meV_per_atom": 0, "magnetic_order": "ferromagnetic", "kind_of_order_is_decided_in_this_method": false}, "notes_on_the_results": {"notes": ["Another cut of this face gives 1.59 J/m², as the mean of its two sides.", "The remaining notes are on the crystal's structure and ground state.", "The magnetic order is undecided, since the lowest states are too close to rank with confidence.", "The Ru ions lie on a symmetry axis and, by a rough count from the net moment, may have their d level partly filled, and no run started from a Jahn–Teller distortion that alternates from ion to ion. So r²SCAN could have missed a gap that needs such a distortion, or an order of the orbitals or charges.", "Without a U, the gap in r²SCAN of a compound with moments on an open d shell can be several times too narrow.", "The ground state leaves out spin–orbit coupling, which is strong on Ru, and can change or remove the moments, and with them the order and any gap."]}, "run_times": {"this_property": ["The learned potential PET-OMat, first guess at the structure, which DFT may not use (15 atoms): 16 s on 4 vCPUs (Intel Xeon).", "The learned potential PET-OMat, screening and relaxations of candidate slabs, 4 runs: from 2.3 min (at most 96 atoms, 1 face) to 8.0 min (at most 96 atoms, 12 faces) on 16 vCPUs (AMD EPYC), summing to 16 min.", "r²SCAN relaxation in a fixed cell, 6 runs (spin-polarised, cell with vacuum): from 2.6 min (45 atoms, 49 k-points, 6 steps) to 14 min (60 atoms, 28 k-points, 13 steps) on 16 vCPUs (AMD EPYC), summing to 32 min.", "r²SCAN single point, 9 runs (spin-polarised): from 3.0 min (45 atoms, 70 k-points, cell with vacuum) to 15 min (60 atoms, 60 k-points, cell with vacuum) on 16 vCPUs (AMD EPYC), summing to 50 min.", "Together these used 26 vCPU-hours.", "These runs were for 6 cuts of its faces together."]}}